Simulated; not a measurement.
{"formula": "Cu2BeSiTe4", "space_group": "I-42m", "property": "Seebeck coefficient against doping and temperature", "of": {"carriers": "holes"}, "method": {"name": "Boltzmann equation at a constant relaxation time, on HSE06's bands with spin–orbit coupling, as our own script fitted them to its levels and r²SCAN's", "program": "The DFT code and BoltzTraP2 26.3.1", "known_error": "In our tests on 16 doped crystals with gaps under 1 eV in r²SCAN, it missed 66 measured coefficients by 20 μV/K in the median, and nine in ten by under 70."}, "notes": ["BoltzTraP2 interpolated the bands from 181 k-points that symmetry leaves distinct, and misses further points near the edges by about 1 meV.", "Each mass is that of one parabolic band with as many holes and the same conductivity or Seebeck coefficient. Those are of the holes alone, and count the undoped crystal's own among them.", "The values without an axis are for grains of all orientations side by side.", "While one sign of carrier conducts, the coefficient depends on how the relaxation time changes with energy, and not on its length. The second set of values has scattering in proportion to the density of states, which in doped crystals missed measurements by more, nearly always falling short, and sometimes had the wrong sign.", "Doping only moves the Fermi level in the static crystal's bands, which is crude at 10²¹ per cm³. Phonon drag and polarons are left out, and whether the crystal can be so doped or so heated isn't calculated.", "The remaining notes are on the crystal's structure and ground state.", "The ground state's two gaps alone don't show whether spin–orbit coupling has inverted the bands.", "r²SCAN+rVV10 puts Cu's and Ag's filled d levels too high, so such a compound's gap is typically 0.6 to 1.1 eV too narrow, and can close.", "With spin–orbit coupling a gap in r²SCAN+rVV10 is usually too narrow, unless the bands are inverted, so it needn't be nearer the real one than the gap without."], "caution": "Some of these results are doubtful; see the notes after them.", "structure": {"cell": {"a": 5.786, "c": 11.838}, "sites": [["Cu", "4d", 0, 0.5, 0.25], ["Be", "2a", 0, 0, 0], ["Si", "2b", 0, 0, 0.5], ["Te", "8i", 0.244, 0.244, 0.1245]], "relaxed_in": "r²SCAN+rVV10", "starting_structure": "a calculated one, made by putting other elements into a structure from the Materials Project or the Crystallography Open Database and relaxing it with the learned potential PET-OMat"}, "values": {"net_doping_per_cm3": [1e+18, 1e+19, 1e+20, 1e+21], "seebeck_coefficient_microvolt_per_K": {"300 K": [341, 177, 87, 30], "600 K": [489, 304, 156, 61], "900 K": [238, 376, 211, 91]}, "seebeck_coefficient_with_scattering_by_density_of_states_microvolt_per_K": {"300 K": [248, 85, 36, 7], "600 K": [370, 188, 74, 14], "900 K": [191, 257, 113, 24]}, "seebeck_coefficient_by_axis_microvolt_per_K": {"a": {"300 K": [335, 171, 87, 31], "600 K": [484, 301, 156, 63], "900 K": [188, 374, 212, 95]}, "c": {"300 K": [356, 189, 87, 28], "600 K": [499, 311, 156, 56], "900 K": [366, 381, 209, 81]}}, "conductivity_over_relaxation_time_1e18_per_ohm_m_s": {"300 K": [0.083, 0.73, 6.0, 51], "600 K": [0.067, 0.64, 5.9, 50], "900 K": [0.12, 0.6, 5.7, 48]}, "conductivity_over_relaxation_time_by_axis_1e18_per_ohm_m_s": {"a": {"300 K": [0.089, 0.77, 6.0, 52], "600 K": [0.069, 0.66, 6.0, 52], "900 K": [0.12, 0.62, 5.8, 50]}, "c": {"300 K": [0.07, 0.65, 5.9, 48], "600 K": [0.062, 0.61, 5.7, 46], "900 K": [0.097, 0.58, 5.5, 44]}}, "undoped_seebeck_coefficient_microvolt_per_K": {"300 K": -118, "600 K": -97, "900 K": -49}, "undoped_seebeck_coefficient_with_scattering_by_density_of_states_microvolt_per_K": {"300 K": 280, "600 K": -2, "900 K": -26}, "undoped_seebeck_coefficient_by_axis_microvolt_per_K": {"a": {"300 K": -168, "600 K": -157, "900 K": -111}, "c": {"300 K": 34, "600 K": 85, "900 K": 151}}, "undoped_conductivity_over_relaxation_time_1e18_per_ohm_m_s": {"300 K": 4.5e-06, "600 K": 0.0065, "900 K": 0.1}, "undoped_conductivity_over_relaxation_time_by_axis_1e18_per_ohm_m_s": {"a": {"300 K": 5e-06, "600 K": 0.0074, "900 K": 0.12}, "c": {"300 K": 3.3e-06, "600 K": 0.0048, "900 K": 0.073}}, "undoped_carriers_of_each_sign_per_cm3": {"300 K": 25000000000000.0, "600 K": 4.2e+16, "900 K": 7.7e+17}, "fermi_level_below_the_valence_band_top_eV": {"300 K": [-0.03, 0.04, 0.17, 0.49], "600 K": [-0.14, -0.02, 0.15, 0.48], "900 K": [-0.26, -0.1, 0.11, 0.46]}, "conductivity_mass_in_electron_masses": {"300 K": [0.34, 0.39, 0.47, 0.56], "600 K": [0.42, 0.44, 0.48, 0.57], "900 K": [0.47, 0.47, 0.5, 0.58]}, "seebeck_mass_in_electron_masses": {"300 K": [0.3, 0.36, 0.66, 1.0], "600 K": [0.5, 0.53, 0.69, 1.0], "900 K": [0.65, 0.66, 0.76, 1.1]}, "highest_power_factor_over_relaxation_time_1e10_W_per_m_K2_s": {"300 K": 4.8, "600 K": 18, "900 K": 40}, "doping_at_that_power_factor_per_cm3": {"300 K": 2e+20, "600 K": 1e+21, "900 K": 1e+21}, "seebeck_coefficient_at_that_power_factor_microvolt_per_K": {"300 K": 64, "600 K": 61, "900 K": 91}, "with_a_coefficient_of_at_least_100_microvolt_per_K": {"highest_power_factor_over_relaxation_time_1e10_W_per_m_K2_s": {"300 K": 4.1, "600 K": 17, "900 K": 39}, "doping_at_that_power_factor_per_cm3": {"300 K": 7e+19, "600 K": 3e+20, "900 K": 8e+20}, "seebeck_coefficient_at_that_power_factor_microvolt_per_K": {"300 K": 101, "600 K": 100, "900 K": 101}}, "gap_of_these_bands_eV": 0.64}, "ground_state": {"method": "r²SCAN+rVV10", "program": "dft", "energy_above_hull_meV_per_atom": 33, "magnetic_order": "none"}, "notes_on_the_results": {"notes": ["The bands are r²SCAN's, corrected by a fit to HSE06's own levels at 45 k-points. Near the edges the fit misses a point that is left out of it by about 3 meV, on average.", "The bands have a gap of 0.64 eV, against a gap of 0.16 eV in r²SCAN with spin–orbit coupling. HSE06 was made self-consistent on a thin k-mesh, which can widen a narrow gap by about 0.05 eV.", "Within 0.3 eV of their top, the valence bands have maxima at Γ (one valley) and at Γ (one valley, 0.15 eV lower).", "The undoped crystal's own electrons and holes change the coefficient by 10 μV/K or more up to 10¹⁸ per cm³ at 900 K, and the second set's often at heavier doping and lower temperature too. Those values hang on the gap, and on giving electrons and holes the same relaxation time.", "The undoped values hang on the gap, and the coefficient above all on the assumption that electrons and holes have the same relaxation time. At 300 K the two sets disagree even in its sign, so the bands alone don't settle it. At 300 and 600 K they hold only for a perfect crystal, since a real one's defects can outnumber so few carriers. At 300 K the coefficient can be tens of μV/K off, since the sums count no state over 18 kT from the Fermi level.", "The highest power factor is sought among the dopings of 10¹⁷ to 10²¹ per cm³ that give the coefficient the carriers' own sign, and leave the Fermi level within 0.5 eV of the gap. At 600 and 900 K it is still rising at one of those limits. At 300, 600 and 900 K its coefficient is under 100 μV/K in size, so the carriers' own conduction of heat would leave a poor thermoelectric."]}, "run_times": {"this_property": ["r²SCAN single point, 2 runs (8 atoms): 6 s (75 k-points) and 17 s (200 k-points) on 4 vCPUs.", "r²SCAN single point with band energies, 2 runs (8 atoms, 147 k-points): 9 s (bands at 7 k-points) and 18 s (bands at 71 k-points) on 4 vCPUs.", "r²SCAN+SOC single point with band energies, 7 runs (8 atoms, 5×5×5 k-mesh): from 8 s (bands at 7 k-points) to 39 s (bands at 106 k-points) on 16 vCPUs (AMD EPYC), summing to 2.3 min.", "Gaussian-process model of a hybrid's correction to the bands, 3 runs: 1 to 2 s each on 4 vCPUs (AMD EPYC), summing to 4 s.", "HSE06+SOC single point with band energies, 2 runs (8 atoms, 16 k-points, light settings): 2.5 min (bands at 18 k-points) and 3.1 min (bands at 22 k-points) on 16 vCPUs (AMD EPYC).", "BoltzTraP2, band interpolation and Boltzmann transport (8 atoms, 14 bands, 181 irreducible k-points): 8 s on 4 vCPUs (AMD EPYC).", "BoltzTraP2, band interpolation and search for valleys (8 atoms, 14 bands, 181 irreducible k-points): 7 s on 4 vCPUs (AMD EPYC).", "Together these used 2.2 vCPU-hours."]}}